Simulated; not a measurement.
{"formula": "Cs2Ce2PaSe6", "space_group": "C2/m", "property": "Bader charges", "method": {"name": "r²SCAN+rVV10, with Bader's analysis of the density", "program": "our DFT code", "known_error": "In our tests on over 100 crystals, our DFT code's and VASP's mean charges of an element differed by 0.01 e in the median, and by about 0.3 e at most, in perchlorates, where our DFT code's match a calculation with all the electrons."}, "notes": ["A Bader charge is not an oxidation state: in a salt it's usually smaller, and in an alloy it also counts how the atoms share the space.", "Our own script averages the atoms' charges, and gives any maximum of the density on a bond between two like atoms of a non-metal or metalloid to those atoms.", "The values leave out spin–orbit coupling.", "The remaining notes are on the crystal's structure and ground state.", "Few compounds of Pa have been made, so a missing competing phase is likelier than usual.", "r²SCAN leaves the 4f electron of trivalent Ce at the Fermi level, which can make an insulator a metal. A partly filled 4f shell has several states in r²SCAN, and a calculation can end in one that is up to 0.1 eV per atom above the lowest.", "A partly filled 5f shell has several states in r²SCAN, and a calculation can end in one that is up to 0.1 eV per atom above the lowest, with another gap and another ranking of the magnetic orders.", "r²SCAN puts the filled 5f levels of protactinium too high and the empty ones too low, so the real gap may be much wider than r²SCAN's.", "With spin–orbit coupling a gap in r²SCAN+rVV10 is usually too narrow, so it needn't be nearer the real one than the gap without.", "r²SCAN+rVV10 can choose the wrong magnetic order, or give one to a crystal that really has none."], "caution": "The crystal's structure or ground state is in some doubt; see the notes after the results.", "values": {"mean_charges_e": {"Cs": 0.8, "Ce": 1.81, "Pa": 2.12, "Se": -1.23}, "mean_basin_volumes_Å3": {"Cs": 39.5, "Ce": 21.6, "Pa": 21.6, "Se": 40.1}}, "structure": {"cell": {"a": 7.498, "b": 12.931, "c": 8.81, "beta": 106.78}, "sites": [["Cs", "4g", 0, 0.17, 0], ["Ce", "4h", 0, 0.3338, 0.5], ["Pa", "2c", 0, 0, 0.5], ["Se", "4i", 0.2573, 0, 0.3134], ["Se", "8j", 0.2242, 0.1613, 0.6865]], "relaxed_in": "r²SCAN+rVV10", "starting_structure": "a calculated one from the Alexandria database"}, "ground_state": {"method": "r²SCAN+rVV10", "program": "our DFT code", "energy_above_hull_meV_per_atom": 15, "magnetic_order": "ferrimagnetic", "kind_of_order_is_decided_in_this_method": false}, "notes_on_the_results": {"notes": ["The basins leave out 6% of the cell, where the density is under 0.001 electrons per bohr³.", "The remaining notes are on the crystal's structure and ground state.", "The ground state's moments on protactinium are the spins alone, without the orbital moments that spin–orbit coupling brings. The real moments on protactinium, and their order, may be quite different, or they may vanish.", "The magnetic order is undecided, since the lowest states are too close to rank with confidence."]}, "run_times": {"this_property": ["Our DFT code, r²SCAN+rVV10 single point with Bader charges (11 atoms, 100 k-points, spin-polarised): 3.5 min on 16 vCPUs (Intel Xeon)."]}}